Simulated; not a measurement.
{"formula": "Sc2Nb3Ge4", "space_group": "Pnma", "property": "surface energy and work function", "of": {"face": "(0 0 1)", "termination": "Nb, with 2 Ge at 0.16 Å beneath it as cut"}, "method": {"name": "r²SCAN on a slab", "program": "dft", "known_error": "In our r²SCAN tests, work functions were 0.2 eV too low on average and up to 0.7 (37 faces of 16 crystals), and five elements' mean surface energies within 21% of measurement; compounds' are untested."}, "notes": ["The surface stress is rough: in our test on one face of a metal, it went from 0.8 to 1.9 N/m with the mesh and the thickness.", "The cut parts a slightly buckled plane of atoms, and a face that ends in the whole plane can have very different values.", "The slab is bare and stoichiometric. A learned potential (PET-OMat) chose its cut and starting positions, from which r²SCAN relaxed it. A reconstruction may have been missed, and no other thickness was tried."], "structure": {"cell": {"a": 6.829, "b": 13.271, "c": 7.006}, "sites": [["Sc", "8d", 0.0066, 0.0947, 0.1772], ["Nb", "4c", 0.1667, 0.25, 0.5111], ["Nb", "8d", 0.157, 0.6261, 0.3282], ["Ge", "4c", 0.0431, 0.25, 0.8884], ["Ge", "4c", 0.3072, 0.25, 0.1469], ["Ge", "8d", 0.1821, 0.0396, 0.5342]], "relaxed_in": "r²SCAN", "starting_structure": "a calculated one from the Materials Project", "slab": {"atoms": 72, "thickness_A": 14.0, "surface_cell": {"a": 6.83, "b": 13.27, "gamma": 90.0}}}, "values": {"surface_energy_J_per_m2": 1.95, "work_function_eV": 4.19, "tensile_surface_stress_averaged_over_directions_N_per_m": 1.2, "outer_atoms_move_out_from_slab_middle_A": {"Nb": -0.2}}, "ground_state": {"method": "r²SCAN", "program": "dft", "energy_above_hull_meV_per_atom": 0, "magnetic_order": "none"}, "notes_on_the_results": {"notes": ["The cut breaks 13.2 Nb–Ge (2.64 to 2.78 Å), 13.2 Sc–Ge (2.76 to 2.90 Å), 13.2 Sc–Nb (3.30 to 3.38 Å), 4.4 Ge–Ge (2.56 to 2.74 Å) and 2.2 Sc–Sc (3.53 Å) bonds per nm², for the two new faces together."]}, "run_times": {"this_property": ["The learned potential PET-OMat, first guess at the structure, which DFT may not use (36 atoms): 13 s on 4 vCPUs (AMD EPYC).", "The learned potential PET-OMat, screening and relaxations of candidate slabs, 4 runs (at most 112 atoms): from 48 s (1 face) to 4.0 min (12 faces) on 16 vCPUs, summing to 7.0 min.", "r²SCAN relaxation in a fixed cell, 4 runs (cell with vacuum): from 46 s (36 atoms, 36 k-points, 5 steps) to 1.9 min (72 atoms, 18 k-points, 6 steps) on 16 vCPUs, summing to 5.8 min.", "r²SCAN single point, 7 runs: from 38 s (36 atoms, 64 k-points, cell with vacuum) to 2.0 min (72 atoms, 40 k-points, cell with vacuum) on 16 vCPUs (AMD EPYC), summing to 8.4 min.", "Together these used 5.7 vCPU-hours.", "These runs were for 4 cuts of its faces together."]}}